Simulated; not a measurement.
{"formula": "CsNpVCl6", "space_group": "P312", "property": "Bader charges", "method": {"name": "r²SCAN+U (U = 1 eV on Np and 1 eV on V), with Bader's analysis of the density", "program": "our DFT code", "known_error": "In our tests on over 100 crystals, our DFT code's and VASP's mean charges of an element differed by 0.01 e in the median, and by about 0.3 e at most, in perchlorates, where our DFT code's match a calculation with all the electrons."}, "notes": ["A Bader charge is not an oxidation state: in a salt it's usually smaller, and in an alloy it also counts how the atoms share the space.", "Our own script averages the atoms' charges, and gives any maximum of the density on a bond between two like atoms of a non-metal or metalloid to those atoms.", "The values leave out spin–orbit coupling.", "The remaining notes are on the crystal's structure and ground state.", "The ground state's moments on neptunium are the spins alone, without the orbital moments that spin–orbit coupling brings. The real moments on neptunium, and their order, may be quite different, or they may vanish.", "In our tests on five chlorides and bromides, the gap in r²SCAN with a U was up to 1.5 eV too narrow.", "r²SCAN+U can choose the wrong magnetic order, or give one to a crystal that really has none."], "caution": "The crystal's structure or ground state is in some doubt; see the notes after the results.", "values": {"mean_charges_e": {"Cs": 0.91, "Np": 2.11, "V": 1.46, "Cl": -0.75}, "mean_basin_volumes_Å3": {"Cs": 39.5, "Np": 21.3, "V": 11.7, "Cl": 33.8}}, "structure": {"cell": {"a": 6.802, "c": 7.907}, "sites": [["Cs", "1a", 0, 0, 0], ["Np", "1d", "1/3", "2/3", 0.5], ["V", "1f", "2/3", "1/3", 0.5], ["Cl", "6l", 0.3791, 0.0267, 0.3092]], "relaxed_in": "r²SCAN+U (U = 1 eV on Np and 1 eV on V)", "starting_structure": "a calculated one from the Alexandria database"}, "ground_state": {"method": "r²SCAN+U", "program": "our DFT code", "energy_above_hull_meV_per_atom": 68, "magnetic_order": "ferromagnetic", "kind_of_order_is_decided_in_this_method": false}, "notes_on_the_results": {"notes": ["The basins leave out 13% of the cell, where the density is under 0.001 electrons per bohr³.", "The remaining notes are on the crystal's structure and ground state.", "The magnetic order is undecided, since the lowest states are too close to rank with confidence."]}, "run_times": {"this_property": ["Our DFT code, r²SCAN+U single point with Bader charges (9 atoms, 150 k-points, spin-polarised): 3.8 min on 4 vCPUs (Intel Xeon)."]}}